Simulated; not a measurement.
{"formula": "Mg2IrH7", "space_group": "R-3m", "property": "spin–orbit splittings at the band edges", "method": {"name": "r²SCAN with spin–orbit coupling", "program": "dft", "known_error": "In our tests on 11 semiconductors with no atom heavier than tellurium, r²SCAN's split-off energies were typically 5% under the measured ones (in Carrier and Wei, arXiv:cond-mat/0403409), while its gaps are usually too narrow, and its spin splittings have had only one test against measurement (Sakano et al., arXiv:1205.3005)."}, "notes": ["The bands, and so the gap, were made self-consistent with spin–orbit coupling, with no atom moved.", "The crystal has an inversion, which with time reversal keeps every level twofold, so no band's spins are split.", "Coordinates of k are in the reciprocal axes of the conventional cell.", "The remaining notes are on the crystal's structure and ground state.", "The gap in r²SCAN is typically 20 to 30% too narrow, by our tests."], "structure": {"cell": {"a": 4.584, "c": 16.666}, "sites": [["Mg", "6c", 0, 0, 0.3933], ["Ir", "3a", 0, 0, 0], ["H", "3b", 0, 0, 0.5], ["H", "18h", 0.1645, 0.8355, 0.9392]], "relaxed_in": "r²SCAN", "starting_structure": "a calculated one from the Alexandria database"}, "values": {"r²SCAN_gap_without_the_coupling_eV": 4.34, "r²SCAN_gap_with_the_coupling_eV": 4.34, "valence_top_at": "Γ", "conduction_bottom_at": "zone-boundary point k = (0.5, 0, 0.5)", "valence_spin_splitting_meV": 0, "valence_spin_splitting_coefficient_α_eV_Å": 0, "conduction_spin_splitting_meV": 0, "conduction_spin_splitting_coefficient_α_eV_Å": 0}, "ground_state": {"method": "r²SCAN", "program": "dft", "energy_above_hull_meV_per_atom": 3, "magnetic_order": "none"}, "notes_on_the_results": {"notes": ["Without the coupling, neither edge is a threefold level that lies clear of the other bands, so no split-off energy is given."]}, "run_times": {"this_property": ["r²SCAN+SOC single point with band energies (10 atoms, 108 k-points, with a search for the band edges over many further k-points): 6 s on 16 vCPUs (Intel Xeon)."]}}